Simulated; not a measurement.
{"step": "Al(C2H5)Cl* → Al(C2H5)* + Cl*", "face": "RuAl(110)", "about": "Part of a network of reactions for the thermal atomic layer deposition of RuAl on itself. The slab was cut from the crystal at rev-vdW-DF2's lattice (a = 2.993 Å), and is 6.3 Å thick, with its lowest 50% of atoms held and Al and Ru outermost. In rev-vdW-DF2 its surface energy is 42% above that of the lowest face that was tried, (100), at chemical potentials midway between those of the film's equilibria with its two neighbouring solids. In rev-vdW-DF2's tests of this slab with Cl, CO and an adatom, a finer k-mesh than the energies' moved an energy of adsorption by up to 0.007 eV (0.4%), a wider cell (where the site was the same) by 0.01 eV (0.6%), and more held layers by 0.05 eV (2.7%), where the percentages are of those energies' mean size. The clean slab has no moment in rev-vdW-DF2, but r²SCAN+rVV10 has a magnetic state that is 1 meV an atom lower, which isn't used.", "method": "Plane-wave PAW DFT in our DFT code. rev-vdW-DF2 made the structures and vibrations, from starts that learned potentials proposed, and r²SCAN+rVV10, optB88-vdW and RPBE are single points on those structures. optB88-vdW is close kin to rev-vdW-DF2, so their agreement shows little, and RPBE has no dispersion, so it binds large fragments too weakly. A star marks what is adsorbed. Each fragment is alone in its cell on a clean face, where a film that grows is crowded and rough. Energies are electronic, with no zero-point energy unless they say so. The slab is Al32Ru32, with its lowest 32 atoms held, in a cell of 1.01 nm² by 25 Å, with a dipole correction. Its k-mesh is 2×2 shifted for structures and 3×3 for energies, which are extrapolated from a Gaussian smearing of 0.2 eV. Each energy had a search for lower electronic states. rev-vdW-DF2's also tested for a magnet, and the other methods have spin only where it found one. Wavenumbers are with the slab held still, so by the reduced mass the stretch of a bond to one of its atoms is too low, by up to about half where that atom is much the lighter. Reactants and products are each at their lowest found, and apart, from runs that aren't among those timed here. Atoms count as bonded within 1.22 times the sum of their covalent radii plus 0.1 Å, and hollows of different stacking aren't told apart.", "search": "The learned potential PET-MAD began 18 scans and 40 guesses with the bonds half made, and refined the lowest, which it also tried at 24 other places. Another learned potential climbed from 32 copies of the lowest tops. DFT tried 4 of the lowest paths, and a lower one may exist. Moves between sites and conformers are taken to be faster than the step. One calculator jumped between all these structures, which is the likely cause of any warning on its trajectory's energy.", "known_errors": ["Against 15 barriers of small molecules on Ru, Rh, Ir and NiAl, derived from measurements (three are those of functionals that match molecular beams, one of them RPBE), the mean absolute error was 0.41 eV (46% of the mean size) in rev-vdW-DF2, 0.50 (55%) in r²SCAN+rVV10, 0.35 (39%) in optB88-vdW and 0.16 (18%) in RPBE. On average rev-vdW-DF2 put the 7 from the gas 0.56 eV (77%) too low, the 5 splittings on the surface 0.29 eV (31%) too low and the 3 recombinations 0.28 eV (22%) too high. In rev-vdW-DF2, 29 differences between them of over 0.2 eV (0.87 on average) were 58% off, and 86% had the right sign. So rev-vdW-DF2 missed our pass mark (0.2 eV and 25%, with differences under 50% off and 85% right in sign). RPBE met it. Trends between faces are barely tested. No measured case had a halogen, a precursor or a large ligand, or was on Mo or a silicide.", "In all 26 whole reactions that were checked against tabulated enthalpies (of metal halides, carbonyls and RuO₄), all four methods put the way from the gaseous precursor to the film too far uphill, by a mean 1.6 to 1.9 eV a molecule (47% to 57% of the mean size). Their spread doesn't show this error, and how it's shared among the steps is unknown.", "A random 162 steps were searched again on PET-MAD alone, about three times as hard and from another seed. In rev-vdW-DF2 its top was over 0.1 eV lower (about 14% of a typical barrier) in 24, and that much higher in 11. Only 10 of the lower ones were converged saddles that lead to the products, and those were at most 0.5 eV lower.", "As a test of the program alone, VASP made r²SCAN+rVV10 single points on the same structures for 1099 steps of smaller fragments without spin. Its barriers differed from our DFT code's by a mean 0.004 eV (0.6% of their mean size), and by at most 0.03."], "outcome": "The top is a saddle that was converged on DFT's forces, with a negative curvature along its mode. DFT relaxations from its two sides gave the structures before and after it. Those could stop at 0.05 eV/Å, so either may be a shelf and no true minimum.", "top_above_the_reactants_eV": {"rev-vdW-DF2": 0.13, "r²SCAN+rVV10": 0.14, "optB88-vdW": 0.14, "RPBE": -0.03, "range": "0.17 eV, 155% of their mean size (0.01 eV without RPBE)"}, "reaction_energy_eV": {"rev-vdW-DF2": -0.03, "r²SCAN+rVV10": -0.05, "optB88-vdW": 0.01, "RPBE": -0.12, "range": "0.13 eV, of values near zero (0.06 eV without RPBE)", "signs": "too near zero to tell"}, "rates": {"about": "By transition-state theory, at kT/h over the highest in free energy of the top and the two sides, with no tunnelling, diffusion or count of equivalent paths. Where two fragments meet, a constant is per site, and is to be multiplied by both coverages. The adsorbate's atoms vibrate harmonically on a rigid slab, with imaginary modes and those under 50 cm⁻¹ raised to that, which understates the entropy of what is loosely bound.", "°C": [200, 300, 400], "forward": {"rev-vdW-DF2_zero_point_change_to_the_top_eV": 0.02, "rev-vdW-DF2_prefactor_over_the_top_at_300_°C_per_s": "1.3e+13", "log10_rate_constant_per_s": {"rev-vdW-DF2": [11.6, 11.9, 12.1], "r²SCAN+rVV10": [11.4, 11.7, 11.9], "optB88-vdW": [11.4, 11.7, 12.0], "RPBE": [13.0, 13.1, 13.1], "range": [1.6, 1.4, 1.2], "range_without_RPBE": [0.2, 0.2, 0.2]}}, "backward": {"rev-vdW-DF2_zero_point_change_to_the_top_eV": -0.01, "rev-vdW-DF2_prefactor_over_the_top_at_300_°C_per_s": "4.6e+12", "log10_rate_constant_per_s": {"rev-vdW-DF2": [11.0, 11.3, 11.5], "r²SCAN+rVV10": [10.7, 11.0, 11.3], "optB88-vdW": [11.4, 11.6, 11.8], "RPBE": [11.5, 11.7, 11.9], "range": [0.8, 0.7, 0.6], "range_without_RPBE": [0.7, 0.6, 0.5]}}}, "in_rev-vdW-DF2": {"apart": {"Al(C2H5)Cl*": "Al to 1 Al and 2 Ru; Cl to 1 Ru", "Al(C2H5)*": "Al to 2 Al and 2 Ru", "Cl*": "Cl to 1 Al and 2 Ru"}, "along_the_path": {"before": {"eV_against_the_top_on_the_structures_mesh": -0.11, "parting_Al1–Cl9_Å": 2.27, "bonded": "Al to 2 Al and 2 Ru; Cl to 1 Ru"}, "top": {"eV_against_the_top_on_the_structures_mesh": 0.0, "parting_Al1–Cl9_Å": 2.61, "bonded": "Al to 2 Al and 2 Ru; Cl to 1 Ru"}, "after": {"eV_against_the_top_on_the_structures_mesh": -0.2, "parting_Al1–Cl9_Å": 3.28, "bonded": "Al to 2 Al and 2 Ru; Cl to 2 Ru"}}, "at_the_top": {"bonds_to_the_slab_Å": {"Al1–Ru(s)": [2.49, 2.49], "Al1–Al(s)": [2.9, 2.9], "Cl9–Ru(s)": [2.45]}, "own_bonds_Å": {"Al1–C2": 1.97, "C2–H3": 1.1, "C2–H4": 1.1, "C2–C5": 1.53, "C5–H6": 1.1, "C5–H7": 1.1, "C5–H8": 1.1, "Al1–Cl9": 2.61}, "bader_charge_e": 0.52, "bader_charges_e": {"Al1": 1.8, "C2": -0.66, "H3": 0.0, "H4": 0.0, "C5": 0.04, "H6": -0.01, "H7": -0.01, "H8": -0.01, "Cl9": -0.62}, "work_function_eV": {"clean": 4.91, "with_it": 4.82}, "d_band_centre_of_the_bonded_atoms_when_clean_eV": -0.83, "largest_move_of_a_slab_atom_Å": 0.17, "wavenumbers_cm-1": "88i 14 43 61 69 136 151 209 223 245 279 576 599 898 932 990 1153 1207 1367 1386 1443 1450 2918 2928 2955 2984 2993", "structure_Å": "Al1 0.00 0.00 1.98; C2 -0.29 -0.42 3.89; H3 -0.68 0.50 4.36; H4 0.72 -0.57 4.32; C5 -1.20 -1.62 4.16; H6 -2.21 -1.47 3.74; H7 -0.81 -2.54 3.72; H8 -1.32 -1.79 5.24; Cl9 1.54 2.07 2.37; Al(s) -1.68 1.25 -0.03; Al(s) 1.74 -1.16 -0.03; Ru(s) 0.95 1.35 0.11; Ru(s) -0.87 -1.23 0.00"}}, "run_times": ["a search for a fragment's poses with the learned potential PET-MAD (73 atoms): 712 s on 16 vCPUs (Intel Xeon).", "a search for a step's saddles with the learned potential PET-MAD (73 atoms): 529 s on 16 vCPUs (Intel Xeon).", "rev-vdW-DF2 search for a saddle and its ends in our DFT code, with the learned potential PET-MAD choosing the steps, 2 runs (73 atoms): 189 to 473 s each on 16 vCPUs (AMD EPYC).", "rev-vdW-DF2 relaxation of a slab in our DFT code (64 atoms): 22 s on 16 vCPUs (AMD EPYC).", "rev-vdW-DF2 single point on a slab in our DFT code, with a search for lower electronic states, 3 runs (64 to 73 atoms): 15 to 615 s each on 16 vCPUs (AMD EPYC, Intel Xeon).", "r²SCAN+rVV10 single point on a slab in our DFT code, with a search for lower electronic states, 2 runs (64 to 73 atoms): 89 to 202 s each on 16 vCPUs (AMD EPYC, Intel Xeon).", "optB88-vdW single point on a slab in our DFT code, with a search for lower electronic states, 2 runs (64 to 73 atoms): 29 to 30 s each on 16 vCPUs (AMD EPYC).", "RPBE single point on a slab in our DFT code, with a search for lower electronic states, 2 runs (64 to 73 atoms): 24 to 78 s each on 16 vCPUs (AMD EPYC, Intel Xeon).", "searches for saddles and their ends with a learned potential, and not DFT (73 atoms): 16 s on one shared H100.", "rev-vdW-DF2 force constants of an adsorbate by finite differences in our DFT code, 2 runs (73 atoms): 256 to 331 s each on 16 vCPUs (AMD EPYC)."]}